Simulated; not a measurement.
{"formula": "La5Ir19P12", "space_group": "P-62m", "property": "electric field gradients and quadrupole couplings", "method": {"name": "r²SCAN", "program": "dft", "known_error": "These runs use's own PAW data, which differ from the ground state's."}, "notes": ["The gradients are for atoms at rest. Vzz is the tensor's principal value of largest size. A coupling is the size of eQVzz/h, for the isotope's tabulated quadrupole moment Q (Stone, IAEA, INDC(NDS)-0833, 2021). A site's number counts its element's sites in the structure's order.", "Spin–orbit coupling is left out, which can move the gradients at and beside Ir. In our tests it moved some heavy elements' by next to nothing, and Bi's in Bi₂Se₃ by over half."], "caution": "Some of these results are doubtful; see the notes after them.", "values": {"sites": {"La1": {"Vzz_1e21_V_per_m2": 3.02, "asymmetry": 0.0, "isotope": "139La", "quadrupole_coupling_size_MHz": 15.0, "highest_NQR_line_MHz": 3.22}, "La2": {"Vzz_1e21_V_per_m2": -2.95, "asymmetry": 0.04, "isotope": "139La", "quadrupole_coupling_size_MHz": 14.7, "highest_NQR_line_MHz": 3.14}, "Ir1": {"Vzz_1e21_V_per_m2": 54.6, "asymmetry": 0.0, "Vzz_axis": "along c", "isotope": "191Ir", "quadrupole_coupling_size_MHz": 1078, "highest_NQR_line_MHz": 539}, "Ir2": {"Vzz_1e21_V_per_m2": -9.42, "asymmetry": 0.45, "Vzz_axis": "at right angles to c (towards a neighbouring P)", "isotope": "191Ir", "quadrupole_coupling_size_MHz": 186, "highest_NQR_line_MHz": 96.0}, "Ir3": {"Vzz_1e21_V_per_m2": -6.18, "asymmetry": 0.62, "Vzz_axis": "at right angles to c", "isotope": "191Ir", "quadrupole_coupling_size_MHz": 122, "highest_NQR_line_MHz": 64.7}, "Ir4": {"Vzz_1e21_V_per_m2": -13.0, "asymmetry": 0.03, "Vzz_axis": "at right angles to c", "isotope": "191Ir", "quadrupole_coupling_size_MHz": 256, "highest_NQR_line_MHz": 128}, "Ir5": {"Vzz_1e21_V_per_m2": 9.18, "asymmetry": 0.86, "Vzz_axis": "along c", "isotope": "191Ir", "quadrupole_coupling_size_MHz": 181, "highest_NQR_line_MHz": 101}, "P1": {"Vzz_1e21_V_per_m2": -4.63, "asymmetry": 0.19}, "P2": {"Vzz_1e21_V_per_m2": -2.5, "asymmetry": 0.56}, "P3": {"Vzz_1e21_V_per_m2": -2.73, "asymmetry": 0.79}}}, "structure": {"cell": {"a": 12.77, "c": 4.032}, "sites": [["La", "2c", "1/3", "2/3", 0], ["La", "3g", 0.1855, 0, 0.5], ["Ir", "1a", 0, 0, 0], ["Ir", "3f", 0.5383, 0, 0], ["Ir", "3g", 0.7131, 0, 0.5], ["Ir", "6j", 0.181, 0.8015, 0], ["Ir", "6k", 0.129, 0.4925, 0.5], ["P", "3f", 0.3625, 0, 0], ["P", "3f", 0.8177, 0, 0], ["P", "6k", 0.1707, 0.6906, 0.5]], "relaxed_in": "r²SCAN", "starting_structure": "a calculated one from the Materials Project"}, "ground_state": {"method": "r²SCAN", "program": "dft", "energy_above_hull_meV_per_atom": 42, "magnetic_order": "none"}, "notes_on_the_results": {"notes": ["By Löwdin's projections in the DFT code, Ir1's d orbitals hold 8.11 electrons, and dxy + dx²−y² − (dxz + dyz)/2 − dz² is −0.19, with z along the axis of Vzz; Ir2's d orbitals hold 8.08 electrons, and dxy + dx²−y² − (dxz + dyz)/2 − dz² is +0.10, with z along the axis of Vzz; Ir4's d orbitals hold 8.05 electrons, and dxy + dx²−y² − (dxz + dyz)/2 − dz² is −0.11, with z along the axis of Vzz. These counts move charge from anions to cations, so they compare only between sites with like neighbours, and to about 0.03 electron. A positive imbalance makes Vzz more positive, but uneven p orbitals, which aren't counted, often outweigh it.", "The gradient at Ir1, Ir2, Ir3, Ir4 and Ir5 is less sure than the known error says.", "At La1, La2, P1, P2 and P3, a coarser mesh of k-points may change the gradient by up to a quarter, or by 0.04 × 10²¹ V/m² where it is small.", "Where the asymmetry is near 1, Vzz's sign and axis say little."]}, "run_times": {"this_property": ["r²SCAN single point with electric field gradients (36 atoms, 208 k-points): 2.4 min on 4 vCPUs (Intel Xeon).", "r²SCAN single point with electric field gradients on a coarser k-mesh as a check (36 atoms, 160 k-points): 2.4 min on 4 vCPUs (Intel Xeon).", "r²SCAN single point (36 atoms, 192 k-points): 72 s on 16 vCPUs (AMD EPYC).", "Together these used 38 vCPU-minutes."]}}